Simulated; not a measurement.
{"formula": "NaNp2Cl8", "space_group": "C2/m", "property": "relaxed structure and formation energy", "method": {"name": "r²SCAN+U (U = 1 eV on Np)", "program": "dft", "known_error": "On 18 oxides and halides of Np and Pu in our tests, each left out of the fit of its elements' energies, it missed measured formation enthalpies by 0.04 eV per atom on average, but, partly against estimated enthalpies, it put some halides 0.05 to 0.27 too low."}, "notes": ["A learned potential took the relaxation's first steps, and DFT finished it. No distortion of lower symmetry was looked for, except any that an order of spins or orbitals brings, so the crystal may be unstable against one.", "The values with spin–orbit coupling rest on a further run, with no atom moved and the spins started along c. All the others leave it out.", "The hull is built from a list of measured and predicted phases of these elements, in the same method. Most of those were relaxed by a learned potential and then loosely by DFT, which in a few left the potential's cell as it was.", "The energies of the metals with a U, and of O₂, F₂ and Cl₂, each have a shift that is fitted to measured formation enthalpies.", "In our tests on halides, partly against estimated enthalpies, the method favoured trivalent Np too much, by up to 0.25 eV per atom, which bears on the energy above the hull.", "A label such as Cl1 counts that element's sites, in the structure's order.", "The formation energy is relative to bcc Na, Np's fitted energy and Cl₂'s fitted energy.", "Our list of phases has no other structure of this formula, so none was compared.", "The moments on neptunium are the spins alone, without the orbital moment, which opposes the spin and is usually as large or larger. The real moments on neptunium, and their order, may be quite different, or they may vanish.", "Neptunium has no stable isotope, so this crystal is radioactive.", "Its two gaps alone don't show whether spin–orbit coupling has inverted the bands.", "The formation energy isn't corrected for spin–orbit coupling.", "In our tests on NpO₂ and PuO₂, the gap in r²SCAN+U was 0.9 to 1.4 eV too narrow (against the measured gaps in McCleskey et al., J. Appl. Phys. 113, 013515, 2013).", "r²SCAN+U can choose the wrong magnetic order, or give one to a crystal that really has none."], "caution": "Some of these results are doubtful; see the notes after them.", "values": {"formation_energy_eV_per_atom": -2.177, "energy_above_hull_meV_per_atom": 48, "band_gap_eV": 0.13, "gap_is_direct": false, "least_direct_gap_eV": 0.15, "density_g_per_cm3": 3.97, "volume_Å3_per_atom": 29.71, "magnetic_order": "ferromagnetic", "kind_of_order_is_decided_in_this_method": false, "net_moment_μB_per_formula_unit": 7.0, "band_gap_with_spin_orbit_eV": 0.07, "dimensions_of_bonding": 3, "is_polar": false, "nearest_neighbours_Å": {"Np–Cl": 2.58, "Na–Cl": 2.67}, "neighbours": {"Na": "6 Cl (2 at 2.67 and 4 at 2.95 Å) [NaCl₆ octahedron, uneven bonds, angles 68 to 112°]", "Np": "7 Cl at 2.58 to 2.82 Å", "Cl1": "1 Np at 2.58 Å and 1 Na at 2.67 Å", "Cl2": "2 Np at 2.72 and 2.79 Å (104° apart)", "Cl3": "2 Np at 2.78 and 2.82 Å and 1 Na at 2.95 Å"}, "lowest_mixture_of_other_formulas": [{"formula": "Na2NpCl6", "space_group": "P4_2/mnm", "share_of_atoms": 0.409, "formation_energy_eV_per_atom": -2.111, "structure_is_from": "Alexandria"}, {"formula": "NpCl3", "space_group": "P6_3/m", "share_of_atoms": 0.364, "formation_energy_eV_per_atom": -2.461, "structure_is_from": "the Materials Project"}, {"formula": "NpCl4", "space_group": "C2/m", "share_of_atoms": 0.227, "formation_energy_eV_per_atom": -2.055, "structure_is_by_analogy": true}], "energy_above_that_mixture_meV_per_atom": 48}, "structure": {"cell": {"a": 10.949, "b": 8.607, "c": 7.103, "beta": 102.45}, "sites": [["Na", "2a", 0, 0, 0], ["Np", "4i", 0.311, 0, 0.551], ["Cl", "4i", 0.1961, 0, 0.8324], ["Cl", "4i", 0.4377, 0, 0.2607], ["Cl", "8j", 0.1346, 0.1921, 0.3229]], "relaxed_in": "r²SCAN+U (U = 1 eV on Np)", "before_relaxation": {"source": "a calculated one from the Open Quantum Materials Database", "space_group": "C2/m", "cell": {"a": 10.941, "b": 8.488, "c": 7.112, "beta": 102.39}, "sites": [["Na", "2a", 0, 0, 0], ["Np", "4i", 0.3123, 0, 0.5514], ["Cl", "4i", 0.1949, 0, 0.8272], ["Cl", "4i", 0.438, 0, 0.2628], ["Cl", "8j", 0.1379, 0.1915, 0.3221]]}}, "notes_on_the_results": {"notes": ["Through its 6 Cl, Na shares edges with 2 Np, and corners with 6 Np. Through its 7 Cl, Np shares edges with 1 Na and 3 Np, and corners with 3 Na.", "The NpCl₄ in the mixture lies 8 meV per atom below a measured form, which is in space group I4_1/amd (COD 4031207).", "The relaxed crystal is itself among the listed phases, one from OQMD.", "The magnetic order is undecided, since the lowest states are too close to rank with confidence.", "An order of the f orbitals shifts atoms by up to 0.06 Å, which is averaged out in the structure that is given. Before that averaging, Np has 7 Cl at 2.58 to 2.85 Å.", "Occupations of the f shells' natural orbitals, out of 1 for each spin, with U = 1 eV on Np: Np, majority 1.00 × 2, 0.99, 0.60, 0.05 × 2, 0.04 and minority 0.06, 0.04 × 2, 0.03 × 2, 0.01 × 2. These 5f orbitals are found without spin–orbit coupling, which would mix them, so the real states are combinations of them.", "The electrons with a U may settle in several states, and this is the lowest that a search found in this cell. The orbitals with a U have less symmetry than the starting structure, and the atoms were free to follow.", "The band gap is indirect, from the zone-boundary point k = (1, 0, 0) to the zone-boundary point k = (1, 0, −0.5). Both edges of the gap belong to the majority spin. The least direct gap within one spin lies at the zone-boundary point k = (1, 0, 0). Here k is in the reciprocal axes of the conventional cell."]}, "run_times": {"relaxation_and_ground_state": ["The learned potential PET-OMat, first guess at the structure, which DFT may not use (11 atoms): 21 s on 4 vCPUs (Intel Xeon).", "r²SCAN+U single point (11 atoms, 32 k-points, spin-polarised): 5 s on one H100 GPU.", "r²SCAN+U single point, 9 runs (11 atoms, spin-polarised): from 11 s (18 k-points, light settings) to 14 min (144 k-points) on 4 vCPUs, summing to 27 min.", "r²SCAN+U single point, 10 runs (spin-polarised, light settings): from 22 s (22 atoms, 30 k-points) to 9.3 min (44 atoms, 24 k-points) on 16 vCPUs, summing to 16 min.", "r²SCAN+U search for the lowest filling of the orbitals, 3 runs (11 atoms, 9 k-points, spin-polarised, light settings): 33 s to 2.2 min each on 4 vCPUs, summing to 4.6 min.", "r²SCAN+U relaxation, 4 runs (11 atoms, spin-polarised): from 10 min (60 k-points, 9 steps) to 25 min (60 k-points, 10 steps) on 4 vCPUs, summing to 62 min.", "r²SCAN+U relaxation, 2 runs (spin-polarised, 2 steps): 3.5 min (22 atoms, 72 k-points) and 4.5 min (11 atoms, 147 k-points) on 16 vCPUs (AMD EPYC).", "r²SCAN+U single point with band energies (11 atoms, 144 k-points, bands at 114 k-points, spin-polarised): 82 s on 16 vCPUs (AMD EPYC).", "r²SCAN+U single point with band energies, 2 runs (11 atoms, spin-polarised): 2.5 min (45 k-points, bands at 17 k-points) and 3.2 min (144 k-points, bands at 11 k-points) on 4 vCPUs (Intel Xeon).", "r²SCAN+U+SOC single point with band energies, 2 runs (11 atoms, 45 k-points): 5.3 min (bands at 17 k-points) and 8.8 min (with a search for the band edges over many further k-points) on 16 vCPUs.", "Together these used 17 vCPU-hours and 5 s of an H100."]}}